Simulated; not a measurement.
{"formula": "Nb4CoSi", "space_group": "P4/mcc", "property": "surface energy and work function", "of": {"face": "(1 0 0)", "terminations": ["Si, with Nb at 1.04 Å beneath it as cut", "Nb, with Nb at 1.12 Å and Co at 2.05 Å beneath it as cut"]}, "method": {"name": "r²SCAN on a slab", "program": "dft", "known_error": "In our r²SCAN tests, work functions were 0.2 eV too low on average and up to 0.7 (37 faces of 16 crystals), and five elements' mean surface energies within 21% of measurement; compounds' are untested."}, "notes": ["The surface stress is rough: in our test on one face of a metal, it went from 0.8 to 1.9 N/m with the mesh and the thickness.", "The cut breaks 32.3 Nb–Nb (2.80 to 3.38 Å) and 25.9 Nb–Si (2.70 Å) bonds per nm², for the two new faces together.", "The slab's two sides differ, so its energy and stress are their means, and any pair of numbers is in the order of the terminations.", "The slab is bare and stoichiometric. A learned potential (PET-OMat) chose its cut and starting positions, from which r²SCAN relaxed it, with its middle held. A reconstruction may have been missed, and no other thickness was tried.", "The remaining notes are on the crystal's structure and ground state.", "r²SCAN puts the magnetic metals Cr, Fe and Co too low in energy beside many of their compounds, so one that has been made can seem unstable, most of all where that element is among its competing phases."], "structure": {"cell": {"a": 6.184, "c": 4.999}, "sites": [["Nb", "8m", 0.1519, 0.3324, 0], ["Co", "2a", 0, 0, 0.25], ["Si", "2c", 0.5, 0.5, 0.25]], "relaxed_in": "r²SCAN", "starting_structure": "a calculated one from the Materials Project", "slab": {"atoms": 24, "thickness_A": 12.4, "surface_cell": {"a": 5.0, "b": 6.18, "gamma": 90.0}}}, "values": {"mean_surface_energy_J_per_m2": 2.82, "work_function_eV": [4.68, 3.73], "mean_tensile_surface_stress_averaged_over_directions_N_per_m": 2.9, "outer_atoms_move_out_from_slab_middle_A": [{"Si": -0.07}, {"Nb": -0.16}]}, "ground_state": {"method": "r²SCAN", "program": "dft", "energy_above_hull_meV_per_atom": 25, "magnetic_order": "none"}, "notes_on_the_results": {"notes": ["Another cut of this face gives 2.8 J/m²."]}, "run_times": {"this_property": ["The learned potential PET-OMat, first guess at the structure, which DFT may not use (12 atoms): 10 s on 4 vCPUs (AMD EPYC).", "The learned potential PET-OMat, screening and relaxations of candidate slabs, 4 runs (at most 112 atoms): from 32 s (1 face) to 2.3 min (13 faces) on 16 vCPUs, summing to 5.2 min.", "r²SCAN relaxation in a fixed cell, 5 runs (cell with vacuum): from 41 s (24 atoms, 48 k-points, 6 steps) to 2.7 min (72 atoms, 18 k-points, 6 steps) on 16 vCPUs (AMD EPYC), summing to 6.2 min.", "r²SCAN single point, 10 runs: from 12 s (12 atoms, 1,053 k-points) to 2.8 min (72 atoms, 45 k-points, cell with vacuum) on 16 vCPUs (AMD EPYC), summing to 8.4 min.", "Together these used 5.3 vCPU-hours.", "These runs were for 5 cuts of its faces together."]}}